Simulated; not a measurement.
{"series": "Ions by the loss of X from Ge(OMe)X, in the gas", "what_changes": "the ligand X", "about": "These values are gathered from the members' own records, and the series may have further members that aren't given here. A pair of members is compared in the methods that have both. The methods disagree on it if two put it in opposite orders, each by more than any stated margin, and it's otherwise too close to tell if one is within that margin. Signs are counted likewise. A percentage is null where the mean size is within the margin. Agreement between methods doesn't show that they're right.", "quantities": [{"quantity": "the threshold at 0 K of dissociative attachment, with the electron on what is lost, in eV", "methods_and_checks": ["A threshold is the least energy that an electron has to bring for the parts at rest, with no barrier or resonance calculated, and a negative one means that the step gives out energy. Single points in PySCF, in a triple-zeta basis with diffuse functions (quadruple zeta for CCSD(T)), on ωB97X-D3(BJ) structures, with a shared spin–orbit shift and, unless the value is vertical, zero-point energy. A member may never have been made. Each ion has the lowest form that any start reached. Other isomers weren't searched for, and may lie lower. Thresholds of attachment aren't checked against measurements."], "members": [{"member": "e⁻ + GeH(OMe) → Ge(OMe) + H⁻ (X = H)", "ωB97M-V": 2.14, "PBE0-D3(BJ)": 2.21, "r²SCAN-D4": 2.16, "B2GP-PLYP-D3(BJ)": 2.32, "CCSD(T)": 2.21}, {"member": "e⁻ + GeMe(OMe) → Ge(OMe) + CH3⁻ (X = Me)", "ωB97M-V": 2.75, "PBE0-D3(BJ)": 2.81, "r²SCAN-D4": 2.73, "B2GP-PLYP-D3(BJ)": 2.8, "CCSD(T)": 2.75}, {"member": "e⁻ + GeCl(OMe) → Ge(OMe) + Cl⁻ (X = Cl)", "ωB97M-V": 0.73, "PBE0-D3(BJ)": 0.78, "r²SCAN-D4": 0.76, "B2GP-PLYP-D3(BJ)": 0.77, "CCSD(T)": 0.75}, {"member": "e⁻ + Ge(OMe)2 → Ge(OMe) + OCH3⁻ (X = OMe, methoxo)", "ωB97M-V": 2.45, "PBE0-D3(BJ)": 2.39, "r²SCAN-D4": 2.39, "B2GP-PLYP-D3(BJ)": 2.5, "CCSD(T)": 2.5}], "agreement": {"margin": 0.05, "all methods": {"on_each_member's_sign": {"agree": 4, "disagree": 0}, "on_each_pair's_order": {"agree": 6, "disagree": 0}}, "PBE0-D3(BJ) against ωB97M-V": {"on_each_member's_sign": {"agree": 4, "disagree": 0}, "on_each_pair's_order": {"agree": 6, "disagree": 0}, "mean_difference": 0.03, "mean_absolute_difference_as_percent_of_the_mean_size": 3.0, "mean_absolute_difference_in_changes_between_members_as_percent_of_their_mean_size": 6.3}, "r²SCAN-D4 against ωB97M-V": {"on_each_member's_sign": {"agree": 4, "disagree": 0}, "on_each_pair's_order": {"agree": 6, "disagree": 0}, "mean_difference": -0.0075, "mean_absolute_difference_as_percent_of_the_mean_size": 1.6, "mean_absolute_difference_in_changes_between_members_as_percent_of_their_mean_size": 4.9}, "B2GP-PLYP-D3(BJ) against ωB97M-V": {"on_each_member's_sign": {"agree": 4, "disagree": 0}, "on_each_pair's_order": {"agree": 6, "disagree": 0}, "mean_difference": 0.08, "mean_absolute_difference_as_percent_of_the_mean_size": 4.0, "mean_absolute_difference_in_changes_between_members_as_percent_of_their_mean_size": 6.6}, "CCSD(T) against ωB97M-V": {"on_each_member's_sign": {"agree": 4, "disagree": 0}, "on_each_pair's_order": {"agree": 6, "disagree": 0}, "mean_difference": 0.035, "mean_absolute_difference_as_percent_of_the_mean_size": 1.7, "mean_absolute_difference_in_changes_between_members_as_percent_of_their_mean_size": 3.8}}}, {"quantity": "the threshold at 0 K of dissociative ionisation, in eV", "methods_and_checks": ["A threshold is the least energy that an electron has to bring for the parts at rest, with no barrier or resonance calculated, and a negative one means that the step gives out energy. Single points in PySCF, in a triple-zeta basis with diffuse functions (quadruple zeta for CCSD(T)), on ωB97X-D3(BJ) structures, with a shared spin–orbit shift and, unless the value is vertical, zero-point energy. A member may never have been made. Each ion has the lowest form that any start reached. Other isomers weren't searched for, and may lie lower. The check that follows covers only the members that are marked as within it. On 16 measured thresholds of dissociative ionisation (of halomethanes, three hydrides and three carbonyls), ωB97M-V is off by a mean of 0.25 eV (2.1%), which passes the limit of 3% that was set beforehand, as do its trends."], "members": [{"member": "e⁻ + GeH(OMe) → Ge(OMe)⁺ + H + 2 e⁻ (X = H)", "ωB97M-V": 9.32, "PBE0-D3(BJ)": 9.33, "r²SCAN-D4": 9.4, "B2GP-PLYP-D3(BJ)": 9.23, "CCSD(T)": 9.39}, {"member": "e⁻ + GeMe(OMe) → Ge(OMe)⁺ + CH3 + 2 e⁻ (X = Me)", "ωB97M-V": 9.21, "PBE0-D3(BJ)": 9.27, "r²SCAN-D4": 9.16, "B2GP-PLYP-D3(BJ)": 9.15, "CCSD(T)": 9.27}, {"member": "e⁻ + GeCl(OMe) → Ge(OMe)⁺ + Cl + 2 e⁻ (X = Cl)", "ωB97M-V": 10.73, "PBE0-D3(BJ)": 10.83, "r²SCAN-D4": 10.9, "B2GP-PLYP-D3(BJ)": 10.68, "CCSD(T)": 10.73}, {"member": "e⁻ + Ge(OMe)2 → Ge(OMe)⁺ + OCH3 + 2 e⁻ (X = OMe, methoxo)", "ωB97M-V": 10.32, "PBE0-D3(BJ)": 10.3, "r²SCAN-D4": 10.34, "B2GP-PLYP-D3(BJ)": 10.41, "CCSD(T)": 10.5}], "agreement": {"margin": 0.05, "all methods": {"on_each_member's_sign": {"agree": 4, "disagree": 0}, "on_each_pair's_order": {"agree": 6, "disagree": 0}}, "PBE0-D3(BJ) against ωB97M-V": {"on_each_member's_sign": {"agree": 4, "disagree": 0}, "on_each_pair's_order": {"agree": 6, "disagree": 0}, "mean_difference": 0.0375, "mean_absolute_difference_as_percent_of_the_mean_size": 0.5, "mean_absolute_difference_in_changes_between_members_as_percent_of_their_mean_size": 7.4}, "r²SCAN-D4 against ωB97M-V": {"on_each_member's_sign": {"agree": 4, "disagree": 0}, "on_each_pair's_order": {"agree": 6, "disagree": 0}, "mean_difference": 0.055, "mean_absolute_difference_as_percent_of_the_mean_size": 0.8, "mean_absolute_difference_in_changes_between_members_as_percent_of_their_mean_size": 12.9}, "B2GP-PLYP-D3(BJ) against ωB97M-V": {"on_each_member's_sign": {"agree": 4, "disagree": 0}, "on_each_pair's_order": {"agree": 6, "disagree": 0}, "mean_difference": -0.0275, "mean_absolute_difference_as_percent_of_the_mean_size": 0.7, "mean_absolute_difference_in_changes_between_members_as_percent_of_their_mean_size": 9.9}, "CCSD(T) against ωB97M-V": {"on_each_member's_sign": {"agree": 4, "disagree": 0}, "on_each_pair's_order": {"agree": 6, "disagree": 0}, "mean_difference": 0.0775, "mean_absolute_difference_as_percent_of_the_mean_size": 0.8, "mean_absolute_difference_in_changes_between_members_as_percent_of_their_mean_size": 9.9}}}, {"quantity": "the threshold at 0 K of dissociative attachment, with the electron on what remains, in eV", "methods_and_checks": ["A threshold is the least energy that an electron has to bring for the parts at rest, with no barrier or resonance calculated, and a negative one means that the step gives out energy. Single points in PySCF, in a triple-zeta basis with diffuse functions (quadruple zeta for CCSD(T)), on ωB97X-D3(BJ) structures, with a shared spin–orbit shift and, unless the value is vertical, zero-point energy. A member may never have been made. Each ion has the lowest form that any start reached. Other isomers weren't searched for, and may lie lower. Thresholds of attachment aren't checked against measurements."], "members": [{"member": "e⁻ + GeH(OMe) → Ge(OMe)⁻ + H (X = H)", "ωB97M-V": 2.29, "PBE0-D3(BJ)": 2.04, "r²SCAN-D4": 2.01, "B2GP-PLYP-D3(BJ)": 2.21, "CCSD(T)": 2.24}, {"member": "e⁻ + GeMe(OMe) → Ge(OMe)⁻ + CH3 (X = Me)", "ωB97M-V": 2.19, "PBE0-D3(BJ)": 1.98, "r²SCAN-D4": 1.78, "B2GP-PLYP-D3(BJ)": 2.13, "CCSD(T)": 2.12}, {"member": "e⁻ + GeCl(OMe) → Ge(OMe)⁻ + Cl (X = Cl)", "ωB97M-V": 3.7, "PBE0-D3(BJ)": 3.54, "r²SCAN-D4": 3.51, "B2GP-PLYP-D3(BJ)": 3.66, "CCSD(T)": 3.58}, {"member": "e⁻ + Ge(OMe)2 → Ge(OMe)⁻ + OCH3 (X = OMe, methoxo)", "ωB97M-V": 3.3, "PBE0-D3(BJ)": 3.01, "r²SCAN-D4": 2.96, "B2GP-PLYP-D3(BJ)": 3.39, "CCSD(T)": 3.35}], "agreement": {"margin": 0.05, "all methods": {"on_each_member's_sign": {"agree": 4, "disagree": 0}, "on_each_pair's_order": {"agree": 6, "disagree": 0}}, "PBE0-D3(BJ) against ωB97M-V": {"on_each_member's_sign": {"agree": 4, "disagree": 0}, "on_each_pair's_order": {"agree": 6, "disagree": 0}, "mean_difference": -0.228, "mean_absolute_difference_as_percent_of_the_mean_size": 7.9, "mean_absolute_difference_in_changes_between_members_as_percent_of_their_mean_size": 7.8}, "r²SCAN-D4 against ωB97M-V": {"on_each_member's_sign": {"agree": 4, "disagree": 0}, "on_each_pair's_order": {"agree": 6, "disagree": 0}, "mean_difference": -0.305, "mean_absolute_difference_as_percent_of_the_mean_size": 10.6, "mean_absolute_difference_in_changes_between_members_as_percent_of_their_mean_size": 13.0}, "B2GP-PLYP-D3(BJ) against ωB97M-V": {"on_each_member's_sign": {"agree": 4, "disagree": 0}, "on_each_pair's_order": {"agree": 6, "disagree": 0}, "mean_difference": -0.0225, "mean_absolute_difference_as_percent_of_the_mean_size": 2.4, "mean_absolute_difference_in_changes_between_members_as_percent_of_their_mean_size": 9.6}, "CCSD(T) against ωB97M-V": {"on_each_member's_sign": {"agree": 4, "disagree": 0}, "on_each_pair's_order": {"agree": 6, "disagree": 0}, "mean_difference": -0.0475, "mean_absolute_difference_as_percent_of_the_mean_size": 2.5, "mean_absolute_difference_in_changes_between_members_as_percent_of_their_mean_size": 9.6}}}]}